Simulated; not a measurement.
{"material": "HfB₂ on β-Ga₂O₃(100)", "family": "contacts to zinc oxide and gallium oxide", "design": {"semiconductor": "beta-Ga2O3", "face": "(100)", "contact": "HfB2"}, "name": "HfB₂ on β-Ga₂O₃(100)", "semiconductor": "beta-Ga2O3", "semiconductor_face": "(100)", "contact": "HfB2", "contact_structure": "AlB₂ type", "contact_space_group": "P6/mmm", "spin": "none, so any magnetic order is left out", "terminating_element": null, "segregated_element": null, "method": "Periodic cells of alternating semiconductor and contact, each with two interfaces and its own orientation of the contact, which takes the strain. The learned potential PET-MAD chose each cell's endings and arrangement. The DFT code then relaxed all but the semiconductor's middle in r²SCAN (PAW, 480 eV). A barrier joins r²SCAN's Fermi level to the bulk's HSE06 band edges through the electrostatic potential in that middle. It and the interface energy are means of the cell's two interfaces. The interface energy is against the bulk semiconductor and the strained contact, whose strain energy is the learned potential's, at the chemical potentials given, which are in the middle of any range that is left free, and against the pure element for any added atoms. That with no reservoir has each cell at the potentials that favour it least, of those that the two crystals allow. A relaxation has settled once its forces are under 0.12 eV/Å and the next step promises under 0.03 eV, or once they are under 0.35 eV/Å and two steps have gained under 0.03 eV.", "check_against_measurements": {"summary": "This method failed its comparison with measurements on such contacts. Against published electron barriers of 28 contacts on ZnO and β-Ga₂O₃, it was 0.57 eV off (root mean square), and 0.28 eV too low on average. The difference between two contacts was 0.75 eV off, which is worse than the 0.25 eV of predicting none, as it makes barriers vary with the metal far more than measured ones do. Compounds and interface energies are unchecked. That comparison came before the search was made to favour stoichiometric faces, and a rerun of most of its cases was still worse than predicting none. The calculated gaps of ZnO and β-Ga₂O₃ are only 2.50 and 4.19 eV, against a measured 3.35 (as quoted in Allen's thesis, University of Canterbury, 2008) and 4.88 (as quoted by Mock et al., Physical Review B 96, 245205, 2017), so hole barriers are probably too low. So these values are this method's, and aren't known to be a real contact's.", "properties": {}}, "notes": ["every interface is clean and at 0 K; the search lets the outer 3 to 4 Å of each crystal mix, which for a reactive metal can take up most or all of the contact, as that may be only 11 Å thick", "the search is short and can miss the lowest arrangement, and the barriers have no image lowering or band bending", "the k-mesh is shifted to leave out the zone's centre, so states at a band's very edge aren't sampled; a negative barrier means that the Fermi level lies in the band, and its size is rough", "in choosing the cells, any more or less O than a stoichiometric face has was priced at whichever end of the semiconductor's range of chemical potentials favours it least"], "caution": "Some of these results are doubtful; see the notes after them.", "electron_barrier_eV": 0.14, "hole_barrier_eV": 4.05, "hse06_band_gap_eV": 4.19, "interface_energy_J_per_m2": -1.62, "interface_energy_with_no_reservoir_J_per_m2": 2.54, "values_are": "means over the cells", "cells_without_a_result": 0, "barrier_standard_error_eV": 1.13, "barrier_standard_error_is": "from the difference between a cell's two interfaces", "chemical_potentials_against_the_elements_eV": {"Ga": -2.61, "O": -1.74, "Hf": -1.6, "B": -0.8}, "cells": [{"contact_face": "(0001)", "contact_strains_percent": [6.9, -3.1], "area_angstrom2": 35.3, "formula": "B32Ga28Hf22O47", "electron_barrier_eV": 0.14, "hole_barrier_eV": 4.05, "interface_energy_J_per_m2": -1.62, "rough_electron_barriers_at_the_semiconductors_upper_and_lower_faces_from_the_field_in_its_middle_eV": [-1.0, 1.27], "k_mesh": [6, 4, 1], "largest_force_eV_per_angstrom": 0.118, "relaxation_settled": true, "thickest_mixed_layer_angstrom": 2.1, "contact_atoms": 54, "contact_atoms_over_3.6_angstrom_from_the_semiconductors": 29, "structure_from_the_learned_potential": {"lattice_angstrom": [[0.0, 5.808, 0.0], [-6.077, 0.0, 0.0], [2.868, 1.207, 39.64]], "species": ["B", "B", "B", "B", "B", "B", "B", "B", "Hf", "Hf", "Hf", "Hf", "O", "O", "O", "O", "Hf", "Ga", "Ga", "O", "O", "O", "O", "Ga", "Ga", "Ga", "Ga", "O", "O", "O", "O", "O", "O", "O", "O", "Ga", "Ga", "Ga", "Ga", "O", "O", "O", "O", "Ga", "Ga", "Ga", "Ga", "O", "O", "O", "O", "O", "O", "O", "O", "Ga", "Ga", "Ga", "Ga", "O", "O", "O", "O", "Ga", "Ga", "Ga", "Ga", "O", "O", "O", "O", "O", "O", "O", "Ga", "Ga", "O", "Ga", "Ga", "O", "O", "O", "O", "Hf", "Ga", "Ga", "O", "O", "O", "Hf", "Hf", "Hf", "Hf", "B", "B", "B", "B", "B", "B", "B", "B", "Hf", "Hf", "Hf", "Hf", "B", "B", "B", "B", "B", "B", "B", "B", "Hf", "Hf", "Hf", "Hf", "B", "B", "B", "B", "B", "B", "B", "B", "Hf", "Hf", "Hf", "Hf"], "cartesian_positions_angstrom": [[-3.035, 2.577, -14.698], [-0.01, 2.578, -14.698], [-1.523, 5.443, -14.7], [-4.561, 5.443, -14.659], [-4.561, 1.675, -14.649], [-1.522, 1.671, -14.636], [-0.012, 4.539, -14.614], [-3.032, 4.539, -14.613], [-0.01, 0.66, -13.008], [-3.035, 0.66, -13.009], [-4.561, 3.473, -12.99], [-1.522, 3.518, -12.919], [-1.523, 5.506, -11.82], [-3.091, 2.42, -11.745], [-6.029, 2.418, -11.744], [-4.56, 0.248, -11.596], [-4.558, 1.793, -10.078], [-4.56, 4.658, -10.055], [-1.52, 5.002, -9.872], [-5.881, 0.186, -9.229], [-3.233, 0.182, -9.228], [-3.26, 2.735, -8.728], [-5.856, 2.735, -8.728], [-1.519, 2.985, -8.155], [-4.558, 3.017, -7.41], [-3.004, 0.062, -7.138], [-0.036, 0.062, -7.137], [-1.519, 4.597, -7.178], [-4.558, 4.716, -6.973], [-1.519, 1.406, -7.003], [-4.559, 1.325, -6.792], [-2.99, 0.154, -5.081], [-0.046, 0.154, -5.083], [-3.038, 2.77, -4.931], [0.0, 2.77, -4.931], [-1.519, 1.561, -4.864], [-4.557, 1.561, -4.864], [-3.038, 4.38, -4.054], [0.0, 4.38, -4.054], [-1.519, 4.423, -3.02], [-4.557, 4.423, -3.02], [-1.519, 1.426, -2.931], [-4.557, 1.426, -2.931], [0.0, 1.469, -1.897], [-3.038, 1.469, -1.897], [-1.519, 4.288, -1.087], [-4.557, 4.288, -1.087], [0.0, 3.079, -1.02], [-3.038, 3.079, -1.02], [0.0, 5.69, -0.913], [-3.038, 5.69, -0.913], [-1.519, 4.504, 0.913], [-4.557, 4.504, 0.913], [-1.519, 1.308, 1.02], [-4.557, 1.308, 1.02], [0.0, 0.099, 1.087], [-3.038, 0.099, 1.087], [-1.519, 2.918, 1.897], [-4.557, 2.918, 1.897], [0.0, 2.961, 2.931], [-3.038, 2.961, 2.931], [0.0, 5.772, 3.02], [-3.038, 5.772, 3.02], [-4.557, 0.006, 4.054], [-1.519, 0.006, 4.054], [0.0, 2.826, 4.864], [-3.038, 2.826, 4.864], [-4.557, 1.616, 4.931], [-1.519, 1.616, 4.931], [-4.524, 4.247, 5.12], [-1.547, 4.244, 5.123], [-6.072, 3.105, 6.836], [-3.039, 2.94, 7.01], [-3.028, 5.62, 7.136], [-1.583, 4.353, 7.12], [-4.495, 4.387, 7.095], [-6.077, 5.564, 7.192], [-6.059, 1.517, 7.589], [-2.985, 1.372, 8.103], [-1.285, 1.305, 8.957], [-4.753, 1.321, 8.96], [-1.422, 4.203, 9.114], [-4.689, 4.271, 9.073], [-0.064, 5.482, 9.699], [-4.022, 2.835, 10.038], [-1.704, 2.807, 10.565], [-0.125, -0.042, 11.672], [-4.763, 2.889, 11.743], [-3.242, -0.027, 11.833], [-1.715, 4.847, 12.996], [-3.224, 1.831, 12.963], [-0.189, 1.903, 12.97], [-4.712, 4.776, 12.998], [-3.217, 3.762, 14.62], [-0.18, 3.768, 14.622], [-4.735, 0.872, 14.628], [-1.696, 0.859, 14.632], [-1.702, 2.86, 14.641], [-0.176, -0.043, 14.673], [-4.738, 2.856, 14.676], [-3.217, -0.041, 14.708], [-1.696, 4.762, 16.374], [-0.18, 1.864, 16.367], [-4.738, 4.763, 16.379], [-3.216, 1.868, 16.375], [-0.178, -0.047, 18.094], [-4.735, 2.855, 18.095], [-3.215, -0.048, 18.095], [-1.696, 2.856, 18.094], [-0.178, 3.77, 18.095], [-4.735, 0.867, 18.093], [-3.215, 3.772, 18.095], [-1.696, 0.867, 18.093], [-1.696, 4.766, 19.817], [-0.177, 1.862, 19.817], [-4.734, 4.766, 19.818], [-3.215, 1.862, 19.816], [-0.176, -0.045, 21.539], [-4.733, 2.856, 21.54], [-3.214, -0.045, 21.539], [-1.695, 2.858, 21.54], [-0.176, 3.772, 21.539], [-4.733, 0.872, 21.537], [-3.213, 3.772, 21.538], [-1.695, 0.87, 21.539], [-1.694, 4.772, 23.264], [-0.176, 1.859, 23.258], [-4.733, 4.766, 23.25], [-3.213, 1.859, 23.258]]}, "structure_relaxed_in_r2scan": {"lattice_angstrom": [[0.0, 5.808, 0.0], [-6.077, 0.0, 0.0], [2.858, 1.189, 39.668]], "species": ["B", "B", "B", "B", "B", "B", "B", "B", "Hf", "Hf", "Hf", "Hf", "O", "O", "O", "O", "Hf", "Ga", "Ga", "O", "O", "O", "O", "Ga", "Ga", "Ga", "Ga", "O", "O", "O", "O", "O", "O", "O", "O", "Ga", "Ga", "Ga", "Ga", "O", "O", "O", "O", "Ga", "Ga", "Ga", "Ga", "O", "O", "O", "O", "O", "O", "O", "O", "Ga", "Ga", "Ga", "Ga", "O", "O", "O", "O", "Ga", "Ga", "Ga", "Ga", "O", "O", "O", "O", "O", "O", "O", "Ga", "Ga", "O", "Ga", "Ga", "O", "O", "O", "O", "Hf", "Ga", "Ga", "O", "O", "O", "Hf", "Hf", "Hf", "Hf", "B", "B", "B", "B", "B", "B", "B", "B", "Hf", "Hf", "Hf", "Hf", "B", "B", "B", "B", "B", "B", "B", "B", "Hf", "Hf", "Hf", "Hf", "B", "B", "B", "B", "B", "B", "B", "B", "Hf", "Hf", "Hf", "Hf"], "cartesian_positions_angstrom": [[-3.035, 2.613, -14.665], [-0.009, 2.61, -14.667], [-1.522, 5.46, -14.667], [-4.56, 5.469, -14.643], [-4.56, 1.697, -14.597], [-1.522, 1.705, -14.585], [-0.009, 4.559, -14.568], [-3.034, 4.562, -14.569], [-0.016, 0.68, -12.968], [-3.028, 0.675, -12.969], [-4.56, 3.498, -12.923], [-1.524, 3.532, -12.867], [-1.519, 5.504, -11.751], [-3.1, 2.39, -11.694], [-6.018, 2.392, -11.69], [-4.561, 0.189, -11.558], [-4.559, 1.841, -10.099], [-4.558, 4.697, -10.03], [-1.52, 4.99, -9.866], [-5.904, 0.132, -9.205], [-3.212, 0.132, -9.205], [-3.269, 2.678, -8.7], [-5.848, 2.678, -8.7], [-1.52, 3.058, -8.243], [-4.558, 3.006, -7.411], [-2.996, 0.063, -7.149], [-0.044, 0.062, -7.149], [-1.52, 4.589, -7.102], [-4.558, 4.702, -6.926], [-1.519, 1.408, -6.975], [-4.558, 1.316, -6.758], [-2.997, 0.169, -5.023], [-0.042, 0.169, -5.023], [-3.038, 2.77, -4.931], [0.0, 2.77, -4.931], [-1.519, 1.561, -4.864], [-4.557, 1.561, -4.864], [-3.038, 4.38, -4.054], [0.0, 4.38, -4.054], [-1.519, 4.423, -3.02], [-4.557, 4.423, -3.02], [-1.519, 1.426, -2.931], [-4.557, 1.426, -2.931], [0.0, 1.469, -1.897], [-3.038, 1.469, -1.897], [-1.519, 4.288, -1.087], [-4.557, 4.288, -1.087], [0.0, 3.079, -1.02], [-3.038, 3.079, -1.02], [0.0, 5.69, -0.913], [-3.038, 5.69, -0.913], [-1.519, 4.504, 0.913], [-4.557, 4.504, 0.913], [-1.519, 1.308, 1.02], [-4.557, 1.308, 1.02], [0.0, 0.099, 1.087], [-3.038, 0.099, 1.087], [-1.519, 2.918, 1.897], [-4.557, 2.918, 1.897], [0.0, 2.961, 2.931], [-3.038, 2.961, 2.931], [0.0, 5.772, 3.02], [-3.038, 5.772, 3.02], [-4.557, 0.006, 4.054], [-1.519, 0.006, 4.054], [0.0, 2.826, 4.864], [-3.038, 2.826, 4.864], [-4.557, 1.616, 4.931], [-1.519, 1.616, 4.931], [-4.53, 4.238, 5.079], [-1.544, 4.236, 5.083], [-6.07, 3.087, 6.81], [-3.038, 2.957, 6.958], [-3.032, 5.631, 7.084], [-1.577, 4.372, 7.117], [-4.502, 4.399, 7.091], [-6.076, 5.572, 7.104], [-6.065, 1.51, 7.608], [-3.008, 1.374, 8.085], [-1.307, 1.264, 8.928], [-4.756, 1.305, 8.95], [-1.395, 4.208, 9.069], [-4.682, 4.28, 9.042], [-0.046, 5.492, 9.726], [-3.961, 2.879, 10.054], [-1.599, 2.827, 10.543], [-0.126, 0.009, 11.656], [-4.764, 2.952, 11.725], [-3.249, 0.02, 11.789], [-1.736, 4.894, 13.001], [-3.248, 1.846, 12.978], [-0.173, 1.905, 12.96], [-4.712, 4.812, 13.0], [-3.223, 3.778, 14.624], [-0.186, 3.789, 14.616], [-4.741, 0.891, 14.645], [-1.702, 0.876, 14.644], [-1.704, 2.871, 14.66], [-0.179, -0.038, 14.682], [-4.744, 2.88, 14.689], [-3.223, -0.024, 14.714], [-1.7, 4.775, 16.39], [-0.186, 1.88, 16.383], [-4.741, 4.775, 16.404], [-3.223, 1.877, 16.388], [-0.184, -0.034, 18.133], [-4.741, 2.87, 18.133], [-3.22, -0.033, 18.134], [-1.703, 2.869, 18.14], [-0.186, 3.779, 18.112], [-4.742, 0.878, 18.11], [-3.22, 3.782, 18.117], [-1.703, 0.882, 18.115], [-1.702, 4.774, 19.851], [-0.183, 1.875, 19.851], [-4.74, 4.777, 19.85], [-3.221, 1.87, 19.849], [-0.184, -0.034, 21.589], [-4.739, 2.867, 21.589], [-3.22, -0.034, 21.589], [-1.702, 2.865, 21.586], [-0.184, 3.776, 21.563], [-4.74, 0.872, 21.561], [-3.221, 3.779, 21.562], [-1.702, 0.878, 21.559], [-1.702, 4.779, 23.311], [-0.183, 1.866, 23.303], [-4.741, 4.778, 23.294], [-3.22, 1.868, 23.306]]}}], "notes_on_the_results": {"notes": ["in cell 1 one or more of the contact's atoms have at least four O neighbours, as in their oxide, which the mixed layer's thickness can miss; the barrier is that of this reacted interface", "in cell 1 the two interfaces together hold much more O than the semiconductor's formula gives, as the search could add and remove atoms; a real contact with less O to draw on could have another barrier", "at electron barriers under 0.31 eV the Fermi level is inside r²SCAN's own conduction band, whose electrons may hold the barrier up", "in its cell the two crystals have mixed, so the interface isn't abrupt: the barrier there is that of the mixed layer found, and not of the contact's own crystal and face, and the interface energy includes the heat of that reaction, as far as this thin cell and short search let it go", "the search could add or remove atoms at the chemical potentials given, as if from a reservoir, and the interface energy includes what that gained; had the two crystals been their only source, with pure elements left over, the same cells would give 2.54 J/m², or less if those elements reacted in turn", "the valence edge is the highest level on the k-mesh, without spin–orbit coupling, so the gap and the hole barrier may be a little over this method's converged values"]}, "run_times": ["structure search with the learned potential PET-MAD, 4 runs (129 to 261 atoms): 852 to 1,587 s each on 16 vCPUs (AMD EPYC).", "r²SCAN relaxation (129 atoms): 153 s on 16 vCPUs (AMD EPYC).", "r²SCAN single point (129 atoms): 459 s on 16 vCPUs (AMD EPYC)."]}